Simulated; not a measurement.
{"material": "amorphous SiO₂/largely crystalline HfO₂ with an oxide layer of 75% Li and 25% V", "family": "dipole layers between amorphous silica and largely crystalline hafnia", "design": {"dopant": "V", "codopant": "Li", "share": 75}, "added_cations_1e14_per_cm2": {"Li": 5.44, "V": 1.81}, "method": "Learned potentials made this structure. NEP89 quenched the two films, and PET-MAD relaxed them, and then, with every mass set to 25 u, melted the middle of the stack at 5000 K, held it at 3200 K for 4.5 ps, cooled it to 1400 K in 9 ps and then to 100 K, and relaxed it. r²SCAN in our DFT code at 500 eV (PAW, Γ point, dipole correction) then relaxed it for up to 12 steps, towards 0.12 eV/Å. Atoms tagged 0 stayed where the potentials put them, and those tagged 2 moved as one body. The undoped stacks' and crystalline oxides' values were calculated beforehand in our DFT code, with the same PAW files. A threshold shift is the vacuum step of a blank, which is the same stack with a layer of HfO₂, less this stack's.", "check_against_measurements": {"summary": "This method missed its check against measured shifts twice. At first, against the stack with no layer, only three of La, Al, Y, Mg and Sc had the right sign, where four were asked. The blank was brought in after that, and Ti, Ta, Sr and three lanthanides were tried, the last with Y standing in for them in the melt. Differences between layers were then 0.32 V off (root mean square), where 0.25 was allowed and predicting no change gives 0.44. Against the blank, ten of the 11 shifts were too negative, and two of the three measured as positive weren't reproduced. The most negative shift was about twice the largest reported for it, and for the four new elements with negative measured shifts, differences were no better than predicting none. So the check supports a large change's direction, and not its size. Most measured doses are unknown, and two values are inferred from abstracts. The other elements, and the gap, thickness and energy, are unchecked.", "properties": {"threshold shift": {"bar": "missed, with differences between layers 0.32 V off, where 0.25 was allowed and predicting no change gives 0.44, and two of three measured positive shifts not reproduced", "least_change_taken_as_resolved": "0.75 V"}}}, "limits": "There is no silicon channel, gate metal or fixed charge, and the layer was put at the interface by hand. The potentials have no explicit long-range electrostatics. PET-MAD's energies favour large dipoles more than r²SCAN's do, so it probably exaggerates differences between layers. The slab's free faces can set its gap. The melt's height is fixed by an assumed volume for each oxide, which the added thickness mostly repeats.", "zero_of_the_shifts": "The blank only adds HfO₂ to HfO₂, which should shift nothing, yet its vacuum step lies 0.26 ± 0.05 V from that of the stack with no layer, for an unknown cause. So the zero of these shifts is unsure by about that much, and those from the blank were mostly more negative than the measured ones.", "cells": 126, "threshold_shift_V": {"mean": -0.813, "standard_error": 0.087}, "added_thickness_angstrom": {"mean": 1.607, "standard_error": 0.023}, "slab_gap_r2SCAN_plus_HSE06_opening_eV": {"mean": 3.467, "standard_error": 0.059}, "energy_per_cation_from_crystalline_oxide_eV": {"mean": -0.614, "standard_error": 0.032}, "single_cells_shifts_V": [0.6, 0.43, -1.26, 0.38, -1.12, 0.76, -1.43, -0.41, -1.07, -0.58, -1.04, -0.65, -1.24, -1.8, 0.28, 0.66, 0.47, -1.01, -1.19, -0.5, -0.36, -1.26, -0.64, 0.31, 2.2, 0.11, -1.86, -1.33, -0.17, 0.92, -0.52, -0.3, -0.67, -0.01, -0.78, -0.43, -0.05, -0.8, -0.94, -0.64, 0.86, -1.17, -0.89, -0.28, -0.16, -1.31, -0.05, 0.13, -1.93, -0.45, -0.44, -0.78, -0.62, -0.12, -1.07, -3.12, -2.43, -0.91, -1.99, -2.05, -1.56, -0.71, -0.59, -1.5, -0.9, 1.02, -0.25, -0.49, -0.51, -0.45, 0.44, -0.74, -1.15, -2.37, -0.48, -2.66, -3.99, -2.44, -1.78, -0.89, -1.37, -0.85, -1.17, -0.39, -0.97, 0.23, -1.18, -0.41, -0.59, -1.17, -1.05, -1.0, -1.53, -1.67, -2.32, -0.6, -1.81, -0.86, -1.85, -2.53, -2.27, -0.59, 0.45, -3.41, -2.21, -0.79, 0.16, -1.78, 0.45, -1.01, -3.04, -1.47, 0.55, -1.46, 0.77, -1.07, -1.29, -0.61, 0.09, 0.52, -0.14, -0.47, -0.61, -0.54, -1.41, -0.51], "report": "Means over 126 cells, each ± its standard error. Learned potentials melted, quenched and relaxed them, and r²SCAN relaxed their middles further.\nLeft out: 1 because the gap was under 0.2 eV; 1 because an atom of the melt reached an outer face.\nThreshold shift from the blank: −0.81 ± 0.09 V. Single cells scatter by 0.98 V, with quartiles of −1.30, −0.76 and −0.29 V.\nThat is a dipole of −0.30 ± 0.03 D for each added cation, counted positive where the hafnia's side is positive.\nFrom the stack with no layer, the shift would be −0.55 ± 0.09 V. The check against measurements didn't settle which zero is better.\nFormal ionic charges on the same atoms, with no electronic screening, would give −1.09 ± 0.31 V from the blank.\nIn 4 of the cells, HSE06 at fixed atoms moves the shift by +0.02 ± 0.03 V. That isn't included.\nNo measured shift was compared for Li.\nNo measured shift was compared for V.\nLi: effective coordination number 3.1, with Li–O bonds of 1.96 Å. Of its oxygens, 49% also bind Si and 59% Hf. Its depths have a standard deviation of 2.6 Å.\nV: effective coordination number 3.8, with V–O bonds of 1.72 Å. Of its oxygens, 23% also bind Si and 59% Hf. Its depths have a standard deviation of 1.6 Å.\nAgainst the stack with no layer, Si–O–Si bridges change by −1.0 ± 0.2 a cell, and oxygens on just one Si by +2.2 ± 0.4. Against the blank, whose HfO₂ itself opens about two bridges, they change by +1.0 ± 0.2 and −1.9 ± 0.3.\nThickness added to the stack with no layer: +1.61 ± 0.02 Å. The melt was held 1.53 Å taller, by an assumed 21.1 Å³ for each added cation with its oxygen, so this thickness mostly repeats an input.\nGap of the whole slab: 3.47 ± 0.06 eV, against 5.09 in the blank. It is r²SCAN's mean of 2.24 eV, plus the 1.23 eV that HSE06 adds in 4 of the cells.\nIn r²SCAN the highest filled state lies 94% on O, with 43% in the two unmelted outer layers. In r²SCAN the lowest empty state lies 70% on V, 27% on O, with 0% in the two unmelted outer layers. A state's shares are as our DFT code divides it among the atoms, and another division would give other shares.\nEnergy to take in a cation from Li₂O (space group 225, relaxed in r²SCAN in VASP) and V₂O₅ (space group 59, relaxed in r²SCAN in VASP): −0.61 ± 0.03 eV. It includes what the fast quench leaves in the glass.\nr²SCAN's root mean square force on the melted atoms was 0.22 eV/Å before it relaxed them. The largest force left in a cell has a median of 0.10 eV/Å, and is at most 0.74.", "run_times": ["melt and quench of 2 cells with the learned potential PET-MAD, 64 runs (160 atoms): 2,052 to 5,844 s each on 4 vCPUs (AMD EPYC, Intel Xeon).", "r²SCAN relaxation in our DFT code, 127 runs (160 atoms): 99 to 671 s each on 16 vCPUs (AMD EPYC, Intel Xeon).", "HSE06 single point in our DFT code, 4 runs (160 atoms): 463 to 882 s each on 16 vCPUs (AMD EPYC, Intel Xeon)."]}